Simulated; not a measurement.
{"formula": "ZnSnSbAs", "space_group": "R3m", "property": "surface energy and work function", "of": {"face": "(0 1 -1 2)", "terminations": ["As, with Sb at 0.13 Å beneath it as cut", "Zn, with Sn at 0.20 Å beneath it as cut"]}, "method": {"name": "r²SCAN+rVV10 on a slab", "program": "dft", "known_error": "In our r²SCAN tests, work functions were 0.2 eV too low on average and up to 0.7 (37 faces of 16 crystals), and five elements' mean surface energies within 21% of measurement; compounds' are untested."}, "notes": ["The surface stress is rough: in our test on one face of a metal, it went from 0.8 to 1.9 N/m with the mesh and the thickness.", "The cut breaks 3.1 Sn–Sb (2.81 Å) and 3.1 Zn–As (2.49 Å) bonds per nm², for the two new faces together.", "The slab's two sides differ, so its energy and stress are their means, and any pair of numbers is in the order of the terminations.", "The slab is bare and stoichiometric. A learned potential (PET-OMat) chose its cut and starting positions, from which r²SCAN+rVV10 relaxed it, with its middle held. A reconstruction may have been missed, and no other thickness was tried.", "The values leave out spin–orbit coupling."], "caution": "The crystal's structure or ground state is in some doubt; see the notes after the results.", "values": {"mean_surface_energy_J_per_m2": 0.75, "work_function_eV": [5.22, 4.84], "mean_tensile_surface_stress_averaged_over_directions_N_per_m": 0.6, "outer_atoms_move_out_from_slab_middle_A": [{"As": -0.62}, {"Zn": -0.83}]}, "structure": {"cell": {"a": 4.262, "c": 21.247}, "sites": [["Zn", "3a", 0, 0, 0], ["Sn", "3a", 0, 0, 0.4716], ["Sb", "3a", 0, 0, 0.8686], ["As", "3a", 0, 0, 0.3502]], "relaxed_in": "r²SCAN+rVV10", "starting_structure": "a calculated one from the Alexandria database", "slab": {"atoms": 16, "thickness_A": 13.9, "surface_cell": {"a": 4.26, "b": 7.5, "gamma": 90.0}}}, "ground_state": {"method": "r²SCAN+rVV10", "program": "dft", "energy_above_hull_meV_per_atom": 40, "magnetic_order": "none"}, "notes_on_the_results": {"notes": ["The remaining notes are on the crystal's structure and ground state.", "In r²SCAN+rVV10, a gap as narrow as this crystal's is often half the real one, or less."]}, "run_times": {"this_property": ["The learned potential PET-OMat, first guess at the structure, which DFT may not use (4 atoms): 8 s on 4 vCPUs (Intel Xeon).", "The learned potential PET-OMat, screening and relaxations of candidate slabs, 3 runs (at most 128 atoms): from 38 s (1 face) to 1.9 min (12 faces) on 16 vCPUs, summing to 3.2 min.", "r²SCAN+rVV10 relaxation in a fixed cell, 4 runs (cell with vacuum): from 13 s (8 atoms, 81 k-points, 5 steps) to 85 s (32 atoms, 25 k-points, 6 steps) on 16 vCPUs (AMD EPYC), summing to 3.3 min.", "r²SCAN+rVV10 single point, 4 runs: from 17 s (8 atoms, 169 k-points, cell with vacuum) to 96 s (4 atoms, 1,976 k-points) on 4 vCPUs (AMD EPYC), summing to 3.9 min.", "r²SCAN+rVV10 single point, 4 runs: from 38 s (16 atoms, 104 k-points, cell with vacuum) to 1.7 min (32 atoms, 56 k-points, cell with vacuum) on 16 vCPUs, summing to 3.9 min.", "Together these used 3.0 vCPU-hours.", "These runs were for 4 cuts of its faces together."]}}